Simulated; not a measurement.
{"formula": "GaSbI", "space_group": "C2/m", "property": "spin–orbit splittings at the band edges", "method": {"name": "r²SCAN with spin–orbit coupling", "program": "dft", "known_error": "In our tests on 11 semiconductors with no atom heavier than tellurium, r²SCAN's split-off energies were typically 5% under the measured ones (in Carrier and Wei, arXiv:cond-mat/0403409), while its gaps are usually too narrow, and its spin splittings have had only one test against measurement (Sakano et al., arXiv:1205.3005)."}, "notes": ["The bands, and so the gap, were made self-consistent with spin–orbit coupling, with no atom moved.", "The crystal has an inversion, which with time reversal keeps every level twofold, so no band's spins are split.", "Coordinates of k are in the reciprocal axes of the conventional cell."], "caution": "The crystal's structure or ground state is in some doubt; see the notes after the results.", "values": {"r²SCAN_gap_without_the_coupling_eV": 0.86, "r²SCAN_gap_with_the_coupling_eV": 0.82, "valence_top_at": "zone-boundary point k = (0, 0, 0.5)", "conduction_bottom_at": "near k = (0.33, 0, 0.28)", "valence_spin_splitting_meV": 0, "valence_spin_splitting_coefficient_α_eV_Å": 0, "conduction_spin_splitting_meV": 0, "conduction_spin_splitting_coefficient_α_eV_Å": 0}, "structure": {"cell": {"a": 15.976, "b": 4.076, "c": 7.279, "beta": 113.95}, "sites": [["Ga", "4i", 0.0832, 0, 0.0724], ["Sb", "4i", 0.1923, 0, 0.8772], ["I", "4i", 0.381, 0, 0.6505]], "relaxed_in": "r²SCAN+rVV10", "starting_structure": "a calculated one from the Alexandria database"}, "ground_state": {"method": "r²SCAN+rVV10", "program": "dft", "energy_above_hull_meV_per_atom": 98, "magnetic_order": "none"}, "notes_on_the_results": {"notes": ["Without the coupling, neither edge is a threefold level that lies clear of the other bands, so no split-off energy is given.", "The remaining notes are on the crystal's structure and ground state.", "At its size, the gap in r²SCAN+rVV10 is typically 20 to 40% too narrow, by our tests, and can be under half the real one."]}, "run_times": {"this_property": ["r²SCAN single point, 2 runs (6 atoms): 8 s (48 k-points) and 14 s (200 k-points) on 4 vCPUs (Intel Xeon).", "r²SCAN single point with band energies (6 atoms, 135 k-points, bands at 195 k-points): 6 s on 16 vCPUs (Intel Xeon).", "r²SCAN single point with band energies (6 atoms, 135 k-points, bands at 50 k-points): 16 s on 4 vCPUs (Intel Xeon).", "r²SCAN+SOC single point with band energies (6 atoms, 80 k-points, with a search for the band edges over many further k-points): 23 s on 16 vCPUs (Intel Xeon).", "Together these used 10 vCPU-minutes."]}}